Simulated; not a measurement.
{"formula": "SrCaMnTiO6", "space_group": "P2_1", "property": "altermagnetism and spin splitting", "method": {"name": "r²SCAN+U (U = 1.7 eV on Mn and 1.4 eV on Ti)", "program": "dft", "known_error": "Its classing of a given order agreed with a second analysis for all 137 antiferromagnets in our tests, so it is as sure as the calculated order and structure."}, "notes": ["These values belong to the calculated collinear order, which may well not be the real one, and another order would have others.", "In the calculated order, spins are opposed in half of the Mn–Mn pairs at 5.35 Å and in all at 5.40 Å. The real crystal's pattern can be another.", "The remaining notes are on the crystal's structure and ground state.", "In our tests on oxides, the gap in r²SCAN with a U missed measured ones by 0.5 eV on average, and was about as often too wide as too narrow.", "r²SCAN+U can choose the wrong magnetic order, or give one to a crystal that really has none."], "caution": "Some of these results are doubtful; see the notes after them.", "values": {"is_altermagnet": false, "largest_spin_moment_within_a_sphere_μB": 2.53, "best_other_order_less_best_altermagnet_meV_per_magnetic_atom": -0.2}, "structure": {"cell": {"a": 5.402, "b": 5.393, "c": 7.624, "beta": 90.04}, "sites": [["Sr", "2a", 0.2471, 0, 0.0005], ["Ca", "2a", 0.2523, 0.9666, 0.4998], ["Mn", "2a", 0.2484, 0.4877, 0.2539], ["Ti", "2a", 0.2484, 0.4871, 0.745], ["O", "2a", 0.0177, 0.7631, 0.7679], ["O", "2a", 0.0239, 0.7562, 0.2323], ["O", "2a", 0.1925, 0.4976, 0.4963], ["O", "2a", 0.2898, 0.4872, 0.0034], ["O", "2a", 0.474, 0.2203, 0.2827], ["O", "2a", 0.4827, 0.2139, 0.7172]], "relaxed_in": "r²SCAN+U (U = 1.7 eV on Mn and 1.4 eV on Ti)", "starting_structure": "a calculated one from the Materials Project"}, "ground_state": {"method": "r²SCAN+U", "program": "dft", "energy_above_hull_meV_per_atom": 12, "magnetic_order": "antiferromagnetic"}, "notes_on_the_results": {"notes": ["It isn't an altermagnet, since a translation takes one spin's atoms to the other's, which makes the two spins' bands the same at every k-point. Of the orders that were searched, the best altermagnet lies within 0.5 meV per Mn of it, which is too close to rank. That compares the best order of each sort on the structure and k-points of the search's rougher runs, and so leaves out what each gains by relaxing. The two oppose about the same shares of the near pairs of spins, so a list of orders by those shares may show them as one."]}}